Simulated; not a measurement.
{"formula": "TiPt", "space_group": "Cmcm", "property": "orbital make-up of the electronic states", "method": {"name": "r²SCAN, with Löwdin's projections of the states", "program": "our DFT code", "known_error": "In our tests on 61 crystals, our DFT code and VASP agreed within 0.05 eV on a centre and 1 point on a share nine times in ten, but another choice of orbitals often changes a share by 10 to 60% of itself, and typically moves a centre by 0.1 eV, or by 0.3 for an early metal's d and 0.7 for a metal's p."}, "notes": ["Our DFT code projects the states on free atoms' orbitals, made orthogonal by Löwdin's method, and our own script averages over energy, so counts and shares are approximate.", "A shell's centre is the mean energy of the middle 80% of its filled states, over all its element's atoms, and its marks are the means around their 10% and 90% points. Its count includes its share of the bonds, so a formally empty shell has one too.", "Energies are from the Fermi level, and states are counted down to −12 eV, or −17 for Ti 3d. A shell may have gaps between its marks, so its centre is a mean and needn't be a level. Weight in a distant band can pull a mark far out, and the centre too.", "Densities of states are of both spins, and are converged to about 5%, except beside narrow peaks and in dips. Those at the Fermi level are averaged over about 0.1 eV, so beside a steep edge they take in its tail.", "The rest of the states lies in shells that aren't named, such as most elements' outer s, or in no orbital, as between the atoms. Most metals' empty p shells aren't projected on, so their neighbours' counts and shares take in part of that weight.", "These states are calculated without spin–orbit coupling, which would split Pt 5d."], "values": {"filled_shells": {"Ti 3d": {"electrons_per_atom": 2.8, "centre_eV": -2.43, "lower_mark_eV": -5.6, "upper_mark_eV": -0.4}, "Pt 5d": {"electrons_per_atom": 8.9, "centre_eV": -4.28, "lower_mark_eV": -5.8, "upper_mark_eV": -2.6}}, "states_at_the_fermi_level_per_eV_per_atom": 0.25, "mean_states_per_eV_per_atom_in_ranges_from_the_fermi_level": {"−1.5 to 0 eV": 0.67, "−0.3 to 0 eV": 0.46, "0 to 0.3 eV": 0.38, "0 to 1.5 eV": 1.34}, "shares_at_the_fermi_level_percent": {"Ti 3d": 55, "Pt 5d": 17, "the rest": 28}, "states_at_the_fermi_level_per_eV_per_atom_of_its_element": {"Ti 3d": 0.28, "Pt 5d": 0.085}}, "structure": {"cell": {"a": 3.038, "b": 9.95, "c": 4.257}, "sites": [["Ti", "4c", 0, 0.1457, 0.25], ["Pt", "4c", 0, 0.4072, 0.25]], "relaxed_in": "r²SCAN", "starting_structure": "a calculated one from the Alexandria database"}, "ground_state": {"method": "r²SCAN", "program": "our DFT code", "energy_above_hull_meV_per_atom": 8, "magnetic_order": "none"}, "notes_on_the_results": {"notes": ["Within 1.5 eV of the Fermi level the density of states, per eV and atom and averaged over about 0.1 eV, is highest (2.27) at +1.20 eV. Within 1.5 eV of the Fermi level it is lowest (0.24) at +0.05 eV.", "The remaining notes are on the crystal's structure and ground state.", "The crystal lies 8 meV per atom above another structure of this formula, one built by analogy in space group P2_1/m."]}, "run_times": {"this_property": ["Our DFT code, r²SCAN single point with density of states (4 atoms, 1,152 k-points, 8,464-point k-mesh for the density of states): 31 s on 16 vCPUs (Intel Xeon)."]}}